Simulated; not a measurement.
{"formula": "Rb3K2NpO6", "space_group": "C2/m", "property": "Bader charges", "method": {"name": "r²SCAN, with Bader's analysis of the density", "program": "our DFT code", "known_error": "In our tests on over 100 crystals, our DFT code's and VASP's mean charges of an element differed by 0.01 e in the median, and by about 0.3 e at most, in perchlorates, where our DFT code's match a calculation with all the electrons."}, "notes": ["A Bader charge is not an oxidation state: in a salt it's usually smaller, and in an alloy it also counts how the atoms share the space.", "Our own script averages the atoms' charges, and gives any maximum of the density on a bond between two like atoms of a non-metal or metalloid to those atoms.", "The values leave out spin–orbit coupling.", "The remaining notes are on the crystal's structure and ground state.", "Where empty 5f levels set the gap, that in r²SCAN can be far narrower than a hybrid functional's, and we haven't tested it against measurement.", "With spin–orbit coupling a gap in r²SCAN is usually too narrow, so it needn't be nearer the real one than the gap without."], "structure": {"cell": {"a": 6.565, "b": 11.238, "c": 6.605, "beta": 109.2}, "sites": [["Rb", "2a", 0, 0, 0], ["Rb", "4g", 0, 0.3253, 0], ["K", "4h", 0, 0.1654, 0.5], ["Np", "2d", 0, 0.5, 0.5], ["O", "4i", 0.3127, 0, 0.6912], ["O", "8j", 0.1901, 0.3722, 0.6888]], "relaxed_in": "r²SCAN", "starting_structure": "a calculated one from the Alexandria database"}, "values": {"mean_charges_e": {"Rb": 0.83, "K": 0.83, "Np": 2.86, "O": -1.17}, "mean_basin_volumes_Å3": {"Rb": 25.9, "K": 19.4, "Np": 13.4, "O": 16.7}}, "ground_state": {"method": "r²SCAN", "program": "our DFT code", "energy_above_hull_meV_per_atom": 0, "magnetic_order": "none"}, "run_times": {"this_property": ["Our DFT code, r²SCAN single point with Bader charges (12 atoms, 192 k-points): 16 s on 4 vCPUs (AMD EPYC)."]}}